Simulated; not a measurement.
{"property": "how strain changes a hop's barrier", "host": "anatase TiO2", "formula": "TiO2", "defect": "an interstitial Au", "symbol": "Au_i", "method": "Plane-wave PAW DFT, in a supercell of 162 sites with one k-point away from Γ, Gaussian smearing of 0.01 eV and no symmetry, at 0 K and without vibrations, dispersion or spin–orbit coupling. The starts are the lowest form and the highest saddle of the lowest path for long-range travel that a search with elastic bands had found in r²SCAN, without strain and with an older build. r²SCAN relaxed the atoms to 0.005 eV/Å without strain, and to 0.01 at each strain of the series. The saddle, to twice those forces, came from a minimum-mode search that tested its curvature and order once but not its ends, and was mostly followed by relaxations across that mode and our own Newton steps along it. HSE06 and PBEsol each moved the atoms again, without strain. Each method has its own lattice and elastic constants, and its cutoff's middle is 570 eV in r²SCAN, 510 eV in HSE06 and 510 eV in PBEsol. Each relaxed cell was searched for lower electronic states. A strained one starts from the unstrained structure and magnetic order, so another form may come lower under strain. Dipoles come from the stress less the perfect supercell's, averaged over the defect's own symmetry. Charged formation energies have Kumagai and Oba's correction, with r²SCAN's static permittivity and its slope in the strain. Their dipoles take the band edge's own slope, in place of the program's estimated offset. A barrier is a plain difference of energies.", "known_error": "This kind missed its check against measurements. The main methods missed five measured migration volumes, all small, by 93% of their mean size on average. Only one was in a host with a gap, germanium, where r²SCAN has the right sign but over twice the size. No saddle's anisotropy was checked. A migration volume can depend on the supercell's size, mostly in oxides and Ge. In r²SCAN a larger supercell changed 13 of 77 migration volumes by over 10% and 0.5 Å³, with a median of 19% among those. Ten of them were among the 32 in oxides, and two among the five in Ge.", "definitions": "Strain and stress are positive in tension. The conventional cell's a lies along x and its b in the plane of x and y, and tensors are listed as xx, yy, zz, yz, xz and xy. The elastic dipole is minus the formation energy's slope in the strain, with the atoms' chemical potentials fixed. The relaxation volume is that energy's slope in the pressure, where 1 Å³ is 6.24 meV/GPa. It's the crystal's change of volume at a fixed number of sites. An atom's listed neighbours are only its nearest, and may leave out bonds that are over about a tenth longer. A charged defect's values depend on where its electrons go, and have the Fermi level tied to the valence band's top unless they name the conduction band. Where a strain splits either edge, dipoles and slopes take its mean. The barrier is the saddle's energy over the lowest form's, which needn't lie beside it, and leaves out the defect's formation. The migration dipole is the saddle's less the mean over the lowest form's orientations, and a positive migration volume means that pressure raises the barrier. Under biaxial strain the crystal is a film on the named plane with a free face, and under uniaxial stress a bar along the named direction with free sides, both by linear elasticity. Slopes are for the printed orientation under each equivalent plane or direction. The series takes at each sign the one that lowers the energy most, as if the defect could turn, and does so for the form and the saddle separately, so it gives the easiest copy of this hop, which needn't be enough for long-range travel. The barrier's slopes hold only while a strain splits the lowest form's orientations by less than kT.", "notes": ["This host's static permittivity grows quickly under tension, and its inverse is extrapolated linearly, so charged states' values there are less sure.", "This charge needn't be the stable one at a given Fermi level."], "host_crystal": {"space_group": "I4_1/amd", "a_b_c_Å": {"r²SCAN": [3.777, 3.777, 9.581], "HSE06": [3.759, 3.759, 9.586], "PBEsol": [3.77, 3.77, 9.553]}, "volume_per_atom_Å3": {"r²SCAN": 11.39, "HSE06": 11.29, "PBEsol": 11.31}, "bulk_modulus_GPa": {"r²SCAN": 189, "HSE06": 201, "PBEsol": 181}, "elastic_constants_in_r²SCAN_GPa": {"C11": 363, "C12": 159, "C13": 152, "C33": 209, "C44": 51, "C66": 65}, "band_gap_eV": {"r²SCAN": 2.52, "HSE06": 3.71, "PBEsol": 2.1}, "gap_under_pressure_meV_per_GPa": {"r²SCAN": -3.4, "HSE06": -1.3, "PBEsol": -7.5}}, "lowest_form": {"charge": 3, "net_spin_μB": 0, "structure_in_r²SCAN": {"point_group_within_0.1_Å": "-42m", "in_words": "One Au lies between the sites, with 4 O at 1.99 Å.", "nearest_atoms_Å": ["Au 0.00 0.00 0.00", "O 1.97 0.00 0.23", "O 0.00 -1.97 -0.23", "O -1.98 0.00 0.23", "O 0.00 1.98 -0.23"]}, "Bader_charges_and_volumes_in_r²SCAN": "Au +1.09 e and 15.0 Å³; the perfect host's O -1.19 e and 13.6 Å³; the perfect host's Ti +2.37 e and 6.9 Å³", "elastic_dipole_eV": {"r²SCAN": [22.4, 22.4, 15.5, 0.0, 0.0, 0.0], "HSE06": [22.9, 22.9, 15.6, 0.0, 0.0, 0.0], "PBEsol": [21.3, 21.3, 15.0, 0.0, 0.0, 0.0]}, "relaxation_volume_Å3": {"r²SCAN": 15.1, "HSE06": 14.7, "PBEsol": 14.9}, "relaxation_volume_with_the_Fermi_level_at_the_conduction_band_Å3": {"r²SCAN": 13.5, "HSE06": 14.1, "PBEsol": 11.3}}, "saddle": {"charge": 3, "net_spin_μB": 0, "structure_in_r²SCAN": {"point_group_within_0.1_Å": "1", "in_words": "One Au lies between the sites, with 4 O at 1.94 to 2.19 Å and 4 Ti at 2.68 to 2.76 Å.", "nearest_atoms_Å": ["Au 0.00 0.00 0.00", "O 0.01 1.30 -1.44", "O 0.03 -0.85 1.78", "O 1.90 -0.53 -0.58", "O -2.03 -0.57 -0.60", "Ti -2.10 -0.69 1.52", "Ti 2.11 -0.65 1.56", "Ti -2.11 1.40 -1.09", "Ti 2.10 1.45 -1.05"]}, "Bader_charges_and_volumes_in_r²SCAN": "Au +1.10 e and 14.4 Å³", "elastic_dipole_eV": {"r²SCAN": [32.0, 17.1, 20.3, 0.0, 1.9, 1.5], "HSE06": [32.8, 17.9, 20.5, 0.0, 2.2, 1.6], "PBEsol": [29.9, 16.7, 19.6, 0.1, 1.7, 1.3]}, "relaxation_volume_Å3": {"r²SCAN": 18.4, "HSE06": 17.9, "PBEsol": 18.3}, "relaxation_volume_with_the_Fermi_level_at_the_conduction_band_Å3": {"r²SCAN": 16.7, "HSE06": 17.2, "PBEsol": 14.7}}, "hop": {"largest_moves_between_its_ends": "Au by (0.0, 0.9, 1.2) Å", "barrier_eV": {"r²SCAN": 1.78, "HSE06": 1.88, "PBEsol": 1.6}, "migration_dipole_eV": {"r²SCAN": [9.6, -5.3, 4.7, 0.0, 1.9, 1.5], "HSE06": [9.9, -5.1, 5.0, 0.0, 2.2, 1.6], "PBEsol": [8.7, -4.6, 4.6, 0.1, 1.7, 1.3]}, "migration_volume_Å3": {"r²SCAN": 3.3, "HSE06": 3.2, "PBEsol": 3.4}, "slopes_of_the_barrier": {"meV_per_%_of_biaxial_strain": {"(0 0 1)": {"r²SCAN": 25, "HSE06": 21, "PBEsol": 30}}, "meV_per_%_of_strain_under_uniaxial_stress": {"[1 0 0]": {"r²SCAN": -78, "HSE06": -82, "PBEsol": -65}, "[0 1 0]": {"r²SCAN": 99, "HSE06": 99, "PBEsol": 90}}}, "classical_rates_with_an_assumed_prefactor_of_1e13_per_s": {"at_400_°C": {"log10_of_hops_per_s": {"r²SCAN": -0.3, "HSE06": -1.1, "PBEsol": 1.0}, "factor_at_1_GPa_of_pressure": {"r²SCAN": 0.7, "HSE06": 0.71, "PBEsol": 0.69}, "range_of_the_methods_in_decades": 2.0}}}, "agreement_of_the_methods": "Each of the defect's volumes and slopes has 3 methods. Of the 8 that aren't close to zero, they agree on every sign, and their range is a median 12% of the largest size.", "series_in_r²SCAN": {"hydrostatic_pressure": {"volume_change_%": [-1.5, 0.0, 1.5], "pressure_GPa": [2.9, 0.0, -2.78], "lowest_form": {"mean_distance_from_Au_to_its_4_nearest_O_Å": [1.986, 1.988, 1.989]}, "saddle": {"mean_distance_from_Au_to_its_3_nearest_O_Å": [1.985, 1.988, 1.992]}, "barrier_eV": [1.834, 1.777, 1.719]}, "biaxial_strain_on_(0 0 1)": {"strain_%": [-2.0, -1.0, 0.0, 1.0, 2.0], "stress_GPa": [-5.89, -2.97, 0.0, 3.04, 6.17], "volume_change_per_unit_strain": 0.54, "lowest_form": {"mean_distance_from_Au_to_its_4_nearest_O_Å": [1.983, 1.985, 1.988, 1.991, 1.994]}, "saddle": {"mean_distance_from_Au_to_its_3_nearest_O_Å": [1.988, 1.988, 1.988, 1.988, 1.988]}, "barrier_eV": [1.692, 1.743, 1.777, 1.792, 1.784]}, "uniaxial_stress_along_[1 0 0]_unless_another_is_named": {"strain_%": [-1.0, 0.0, 1.0], "stress_GPa": [-2.46, 0.0, 2.42], "volume_change_per_unit_strain": 0.22, "lowest_form": {"mean_distance_from_Au_to_its_4_nearest_O_Å": [1.986, 1.988, 1.989]}, "saddle": {"direction": ["[0 1 0]", null, "[1 0 0]"], "mean_distance_from_Au_to_its_3_nearest_O_Å": [1.99, 1.988, 1.99]}, "barrier_eV": [1.676, 1.777, 1.699]}}, "run_times": ["r²SCAN relaxation and search for lower states of the perfect supercell, in the DFT code (162 atoms): 199 s on 8 vCPUs (AMD EPYC).", "r²SCAN relaxation and search for lower states, in the DFT code (163 atoms): 527 s on 8 vCPUs (AMD EPYC 9755).", "r²SCAN relaxations and searches for lower states under strain of the perfect supercell, in the DFT code, 4 runs (162 atoms): 384 to 749 s each on 8 vCPUs (AMD EPYC).", "r²SCAN relaxations and searches for lower states under strain, in the DFT code (163 atoms): 5,191 s on 8 vCPUs (Intel Xeon).", "r²SCAN saddle search and search for lower states, in the DFT code (163 atoms): 5,786 s on 8 vCPUs (Intel Xeon).", "r²SCAN saddle searches and searches for lower states under strain, in the DFT code (163 atoms): 6,740 s on 8 vCPUs (AMD EPYC 9755).", "HSE06 relaxation and search for lower states of the perfect supercell, in the DFT code (162 atoms): 39 s on one H200.", "HSE06 relaxation and search for lower states, in the DFT code (163 atoms): 37 s on one H100.", "HSE06 saddle search and search for lower states, in the DFT code (163 atoms): 53 s on one H100.", "PBEsol relaxation and search for lower states of the perfect supercell, in the DFT code (162 atoms): 100 s on 8 vCPUs (AMD EPYC).", "PBEsol relaxation and search for lower states, in the DFT code (163 atoms): 222 s on 8 vCPUs (AMD EPYC 9755).", "PBEsol saddle search and search for lower states, in the DFT code (163 atoms): 213 s on 8 vCPUs (AMD EPYC 9755)."]}